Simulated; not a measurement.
{"title": "On amorphous AlF₃, TiCl₄ hands one Cl to one Al atom, and leaves with one of the surface's halogen atoms", "sort": "barrier of a ligand exchange", "process": "A model of a step in thermal atomic layer etching. Materials and reagents are varied systematically, so this pair needn't be a known or workable etch.", "equation": "F* + TiCl₄ → Cl* + TiFCl₃", "notation": "A star marks what is bound to the surface. Each gas is the one written molecule, though some would condense or form dimers, as those of Al and Ga do strongly.", "surface": "amorphous AlF₃. The reacting atom is one of the top Al atoms, chosen for its low coordination. It starts with 5 F as neighbours, of which 1 F is terminal. Only paths that hand the ligand to that atom were searched.", "series": [{"series": "On fluorides and fluorinated surfaces, TiCl₄ hands one Cl to a metal atom, and leaves with one of the surface's halogen atoms", "what_changes": "the surface", "here": "amorphous AlF₃"}, {"series": "On surfaces of AlF₃, TiCl₄ hands one Cl to a metal atom, and leaves with one of the surface's halogen atoms", "what_changes": "the face or the site", "here": "amorphous AlF₃"}, {"series": "On amorphous AlF₃, a reagent hands one Cl to one Al atom, and leaves with one of the surface's halogen atoms", "what_changes": "the reagent", "here": "TiCl₄"}, {"series": "On amorphous AlF₃, MCl₄ hands one Cl to one Al atom, and leaves with one of the surface's halogen atoms", "what_changes": "the central atom M", "here": "Ti"}], "method": {"slab": "The slab is the lowest of 16 melts that were quenched within about 25 ps by the learned potential PET-MAD with D3(BJ). Both its sides were relaxed in r²SCAN+rVV10 before its lowest atoms were held. For this record DFT relaxed all but the 46 held atoms of the slab's 104 (Al₂₆F₇₈), in a periodic cell of 11.80 by 11.80 Å at 90° (1.39 nm²) that is 27.5 Å high.", "dft": "Plane-wave PAW DFT, with a cutoff of 570 eV (around which the plane waves fade out), the Γ point alone, Gaussian smearing of 0.02 eV and a dipole correction. Each gas is one molecule in a box, at the same cutoff. Structures were converged on r²SCAN+rVV10's own forces, to 0.03 eV/Å unless a doubt says otherwise, by our optimiser, in which a learned potential only chooses the next point. Each energy is then a single point with a search for lower electronic states, magnetic ones included. The values in HSE06-D3(BJ), rev-vdW-DF2, RPBE and ωB97M-V are such single points on r²SCAN+rVV10's structures, and not those methods' own minima or saddles. RPBE has no dispersion term, so can put a state that dispersion binds, as it does a large adsorbed molecule, far too high.", "search": "Paths were searched with the potential PET-MAD (PET-MAD-S 1.6, learned from r²SCAN without spin), with D3(BJ) added. From 60 choices of reacting atoms it relaxed 261 poses with the bonds half made, tried to climb from 41 of them to saddles, and drove the bonds from 20 other starts, and found 32 paths, repeats included. The choices were of these sorts: Ti goes to a terminal F of the same Al atom; Ti goes to a bridging F of the same Al atom; Ti goes to a bridging F that isn't bonded to that Al atom. 3 of the lowest paths were then tried in DFT. The record gives one that runs downhill from the gas if there is one, and otherwise the lowest, preferring those without side reactions. Each saddle has a negative curvature in DFT, and was followed down on both sides. A lower path, or another reaction altogether, may exist. Any barrier between the gas and the path's start wasn't searched for in DFT. Where a path's products lie above its saddle, it was ranked mostly by their energy in the potential. The potential also searched for deeper bound states, from about 30 starts in which the ligand had already passed. By the potential, none was deep enough for its rise to the products to exceed the path's largest.", "zero_point_terms": "They are harmonic, from the vibrations of 11 atoms at and around the reacting bonds, with all the others held.", "warnings": "The optimiser's points go through the program's interface for dynamics, which can warn of a trajectory's energy whenever the search jumps to an unrelated structure. A real change of electronic state at a given structure shows against its single point, and is then listed as a doubt."}, "known_errors": ["This sort missed our check against the temperatures at which chlorosilanes begin to exchange Cl for F on fluoride powders, which tests only an order. Over 14 cases, the path's highest point over the free reagent in r²SCAN+rVV10 put 16 of 22 like pairs (73%) in the measured order, where the mark was 75% and chance gives 50%. No other reagent or sort of surface was tested. Si(CH₃)₄, which doesn't react, lay above SiCl₄ on 5 of the 5 fluorides that have both values, where the mark was 5 of 6. No single step's measured barrier was found.", "A search with twice the effort and another seed led DFT to a highest saddle or a product over 0.1 eV lower in 8 of 28 repeated cases (by up to 1.19 eV), and to another sort of outcome in 3. On bare oxides alone, it found a lower one in 4 of 7. A finer k-mesh changed 14 cases' energies by 0.003 eV on average (0.4% of their mean size), and by at most 0.01.", "Molecules and crystals passed our check of the changes between like cases, against measured or tabulated enthalpies, which include the vibrations that these energies lack. r²SCAN+rVV10's mean errors, with their shares of the enthalpies' mean size, were 0.17 eV (5%) for 19 sublimations of halides, 0.10 eV (9%) for 13 gaseous dimers and adducts, 0.31 eV (33%) for 9 gas reactions that each exchange two to four F for Cl (half of it from InF₃ alone) and 0.33 eV (35%) for 4 reactions that form gaseous acetylacetonates. In the first two groups its values mostly lie above the enthalpies. On r²SCAN+rVV10's structures the four shares were 4, 8, 50 and 52% in HSE06-D3(BJ); 11, 10, 39 and 46% in rev-vdW-DF2; 43, 42, 41 and 53% in RPBE; 4, 5, 35 and 24% in ωB97M-V.", "Energies are electronic ones, extrapolated to no smearing, with no zero-point, thermal or entropy terms and no spin–orbit coupling. They hold for this slab and coverage, and the slab's size wasn't varied for this case."], "doubts": ["An amorphous surface has many unlike sites, and this is one site of one small model.", "Some of these results are doubtful; see the notes after them."], "reacting_bonds": {"site_and_mechanism": "Ti goes to a terminal F of the same Al atom", "bonds_to_form": ["Cl107–Al17", "Ti105–F99"], "bonds_to_break": ["Ti105–Cl107"], "bonds_free_to_break_or_stay": ["F99–Al17"]}, "outcome": "Three saddles were found on the path. The step's largest rise is from the path's end to the products apart.", "values": [{"quantity": "barrier", "definition": "The energy of saddle 3 less that of the adsorbed complex. It's the path's largest rise from a minimum to a later saddle. The path itself starts 0.06 eV above the latter, and no barrier between those two was calculated.", "eV": {"r²SCAN+rVV10": 0.75, "HSE06-D3(BJ)": 0.78, "rev-vdW-DF2": 0.71, "RPBE": 0.53, "ωB97M-V": 0.7}, "agreement": "The slab's 4 methods with dispersion span 0.08 eV, or 11% of r²SCAN+rVV10's value.", "zero_point_term_to_add_eV": {"r²SCAN+rVV10": -0.02}}, {"quantity": "saddle's energy from the gas", "definition": "The energy of saddle 3 less that of the reactants apart. It's negative where the saddle lies below the gas's level.", "eV": {"r²SCAN+rVV10": -0.07, "HSE06-D3(BJ)": -0.08, "rev-vdW-DF2": 0.06, "RPBE": 0.62, "ωB97M-V": -0.1}, "agreement": "The slab's 4 methods with dispersion disagree on the sign, and span 0.16 eV. RPBE, without dispersion, has the opposite sign to r²SCAN+rVV10.", "zero_point_term_to_add_eV": {"r²SCAN+rVV10": 0.0}}, {"quantity": "reverse barrier", "definition": "The energy of saddle 3 less that of the path's end. It's the largest such rise on the way back from the path's end.", "eV": {"r²SCAN+rVV10": 0.94, "HSE06-D3(BJ)": 0.81, "rev-vdW-DF2": 0.69, "RPBE": 0.14, "ωB97M-V": 0.88}, "agreement": "The slab's 4 methods with dispersion span 0.25 eV, or 27% of r²SCAN+rVV10's value.", "zero_point_term_to_add_eV": {"r²SCAN+rVV10": -0.03}}, {"quantity": "largest rise", "definition": "Each method's own largest rise from one state to a later one, between the reactants and the products, among the states that it calculated. In r²SCAN+rVV10 it's from the path's end to the products apart.", "eV": {"r²SCAN+rVV10": 1.13, "HSE06-D3(BJ)": 0.97, "rev-vdW-DF2": 0.77, "RPBE": 0.62, "ωB97M-V": 1.04}, "agreement": "The slab's 4 methods with dispersion span 0.36 eV, or 32% of r²SCAN+rVV10's value.", "zero_point_term_to_add_eV": {"r²SCAN+rVV10": -0.04}}, {"quantity": "adsorption energy", "definition": "The energy of the adsorbed complex less that of the reactants apart. It's negative where the gas binds, before it reacts. Only places near the reacting sites were searched.", "eV": {"r²SCAN+rVV10": -0.82, "HSE06-D3(BJ)": -0.85, "rev-vdW-DF2": -0.65, "RPBE": 0.09, "ωB97M-V": -0.8}, "agreement": "The slab's 4 methods with dispersion agree on the sign, and span 0.20 eV, or 24% of r²SCAN+rVV10's value. RPBE, without dispersion, has the opposite sign to r²SCAN+rVV10.", "zero_point_term_to_add_eV": {"r²SCAN+rVV10": 0.02}}, {"quantity": "reaction energy", "definition": "The energy of the products apart less that of the reactants apart. It's negative where the step releases energy. The surface after was relaxed from this path's end, and may not be in its lowest form.", "eV": {"r²SCAN+rVV10": 0.11, "HSE06-D3(BJ)": 0.09, "rev-vdW-DF2": 0.12, "RPBE": 0.08, "ωB97M-V": 0.06}, "agreement": "The slab's 4 methods with dispersion agree on the sign, and span 0.06 eV, or 55% of r²SCAN+rVV10's value. RPBE, without dispersion, has the same sign as r²SCAN+rVV10.", "zero_point_term_to_add_eV": {"r²SCAN+rVV10": -0.01}}, {"quantity": "reaction energy before anything leaves", "definition": "The energy of the path's end less that of the reactants apart.", "eV": {"r²SCAN+rVV10": -1.01, "HSE06-D3(BJ)": -0.88, "rev-vdW-DF2": -0.63, "RPBE": 0.48, "ωB97M-V": -0.99}, "agreement": "The slab's 4 methods with dispersion agree on the sign, and span 0.38 eV, or 38% of r²SCAN+rVV10's value. RPBE, without dispersion, has the opposite sign to r²SCAN+rVV10.", "zero_point_term_to_add_eV": {"r²SCAN+rVV10": 0.03}}, {"quantity": "desorption energy of what leaves", "definition": "The energy of the products apart less that of the path's end. It includes the surface's relaxation afterwards, and no barrier to it was searched for.", "eV": {"r²SCAN+rVV10": 1.13, "HSE06-D3(BJ)": 0.97, "rev-vdW-DF2": 0.75, "RPBE": -0.41, "ωB97M-V": 1.04}, "agreement": "The slab's 4 methods with dispersion agree on the sign, and span 0.38 eV, or 34% of r²SCAN+rVV10's value. RPBE, without dispersion, has the opposite sign to r²SCAN+rVV10.", "zero_point_term_to_add_eV": {"r²SCAN+rVV10": -0.04}}], "rate_constants": {"about": "log₁₀ of rates in s⁻¹ over one saddle at one site, by harmonic transition-state theory. Each takes its method's energies, and r²SCAN+rVV10's quantum vibrations of the atoms that the zero-point terms cover, with those under 50 cm⁻¹ raised to that. The spread is that of the methods with dispersion. It isn't the whole error, since tunnelling, other paths, anharmonic motion and the other atoms' entropy are left out. None is given where a barrier is too low for the theory, or from a molecule that the method binds by under 3kT. They haven't been checked against measurements, and aren't rates of growth or etching.", "tables": [{"of": "From the gas over saddle 3. It's for a free site and an ideal gas at 1 Torr, and holds while adsorbed molecules mostly desorb again. None is given where they would mostly fill the site. The products lie above this saddle, so the whole step can be far slower.", "rates": [{"celsius": 150, "log10_per_second": {"r²SCAN+rVV10": 1.0, "HSE06-D3(BJ)": 1.1, "rev-vdW-DF2": -0.5, "RPBE": -7.2, "ωB97M-V": 1.4}, "spread_in_decades": 1.9}, {"celsius": 250, "log10_per_second": {"r²SCAN+rVV10": 1.0, "HSE06-D3(BJ)": 1.1, "rev-vdW-DF2": -0.2, "RPBE": -5.7, "ωB97M-V": 1.3}, "spread_in_decades": 1.5}, {"celsius": 350, "log10_per_second": {"r²SCAN+rVV10": 1.0, "HSE06-D3(BJ)": 1.1, "rev-vdW-DF2": 0.0, "RPBE": -4.6, "ωB97M-V": 1.3}, "spread_in_decades": 1.3}]}, {"of": "From the adsorbed complex over saddle 3. The molecule can desorb instead, so this doesn't rank gases by how readily they react. The products lie above this saddle, so the whole step can be far slower.", "rates": [{"celsius": 150, "log10_per_second": {"r²SCAN+rVV10": 3.3, "HSE06-D3(BJ)": 3.0, "rev-vdW-DF2": 3.8, "RPBE": null, "ωB97M-V": 4.0}, "spread_in_decades": 1.0}, {"celsius": 250, "log10_per_second": {"r²SCAN+rVV10": 5.0, "HSE06-D3(BJ)": 4.8, "rev-vdW-DF2": 5.4, "RPBE": null, "ωB97M-V": 5.5}, "spread_in_decades": 0.7}, {"celsius": 350, "log10_per_second": {"r²SCAN+rVV10": 6.2, "HSE06-D3(BJ)": 6.0, "rev-vdW-DF2": 6.5, "RPBE": null, "ωB97M-V": 6.6}, "spread_in_decades": 0.6}]}, {"of": "Backwards from the path's end over saddle 3. The molecule can desorb instead, so this doesn't rank gases by how readily they react.", "rates": [{"celsius": 150, "log10_per_second": {"r²SCAN+rVV10": 2.1, "HSE06-D3(BJ)": 3.7, "rev-vdW-DF2": 5.2, "RPBE": null, "ωB97M-V": 2.9}, "spread_in_decades": 3.1}, {"celsius": 250, "log10_per_second": {"r²SCAN+rVV10": 4.3, "HSE06-D3(BJ)": 5.6, "rev-vdW-DF2": 6.7, "RPBE": null, "ωB97M-V": 4.9}, "spread_in_decades": 2.4}, {"celsius": 350, "log10_per_second": {"r²SCAN+rVV10": 5.7, "HSE06-D3(BJ)": 6.8, "rev-vdW-DF2": 7.8, "RPBE": null, "ωB97M-V": 6.2}, "spread_in_decades": 2.1}]}]}, "notes": ["Where two minima follow each other on the path, the saddle between them wasn't located. They can differ in conformation or in bonding.", "The potential also found a route to the products apart with no saddle, whose top it puts at +0.1 eV, so the gas may be able to leave without crossing this one."], "states": {"about": "All of these are r²SCAN+rVV10's, unless a key names another method. An atom's number is its place in the cell, and a bonded neighbour is any atom within about 1.3 times the sum of the covalent radii, which at a saddle can be a mere contact. Energies count from the surface before the step, with any arriving gas far away. An imaginary wavenumber is from DFT's curvature along a direction that the optimiser's model gave, so its size is a lower limit. A slab's gap and edges are those of the whole thin slab at its k-points, surface states and underside included, so they aren't the material's own. Where a molecule has no bound empty level, its LUMO is a state of its box. The dipole is the whole cell's, and is positive where its positive end is on top.", "in_order": [{"state": "the surface before the step", "is": "a minimum", "lengths_Å": {"F99–Al17": 1.64}, "bonded_neighbours_Å": {"Al17": "F99 1.64, F79 1.80, F37 1.80, F102 1.83, F95 1.86", "F99": "Al17 1.64"}, "bader_charges_e": {"Al17": 2.64, "F99": -0.86}, "gap_eV": {"r²SCAN+rVV10": 6.56, "HSE06-D3(BJ)": 7.94}, "band_edges_from_the_vacuum_eV": {"r²SCAN+rVV10": {"highest_filled": -9.36, "lowest_empty": -2.8}, "HSE06-D3(BJ)": {"highest_filled": -10.57, "lowest_empty": -2.63}}, "dipole_e_Å": 0.62}, {"state": "the arriving gas", "is": "a molecule of TiCl₄", "lengths_Å": {"Ti105–Cl107": 2.17}, "bonded_neighbours_Å": {"Ti105": "Cl106 2.17, Cl109 2.17, Cl108 2.17, Cl107 2.17", "Cl107": "Ti105 2.17"}, "bader_charges_e": {"Ti105": 2.03, "Cl107": -0.51}, "homo_lumo_gap_eV": {"r²SCAN+rVV10": 4.07, "HSE06-D3(BJ)": 5.11}}, {"state": "the adsorbed complex", "is": "a minimum off the path, the lowest that was found with the gas whole, which may lie at another site", "energy_eV": -0.82, "lengths_Å": {"Ti105–Cl107": 2.27, "Cl107–Al19": 2.48, "Cl107–F74": 2.85}, "bonded_neighbours_Å": {"Al19": "F58 1.77, F71 1.78, F27 1.78, F40 1.78, F74 1.81, Cl107 2.48", "F74": "Al19 1.81, Al15 1.82", "Ti105": "Cl106 2.15, Cl108 2.15, Cl109 2.16, Cl107 2.27", "Cl107": "Ti105 2.27, Al19 2.48"}, "bader_charges_e": {"Al19": 2.64, "F74": -0.89, "Ti105": 2.03, "Cl107": -0.62, "sum over the atoms from the gas": 0.07}, "gap_eV": {"r²SCAN+rVV10": 3.37, "HSE06-D3(BJ)": 4.68}, "dipole_e_Å": 1.25, "other_bonds_since_the_reactants": "Al19–Cl107 formed"}, {"state": "the path's start", "is": "a minimum", "energy_eV": -0.76, "lengths_Å": {"Cl107–Al17": 4.54, "Ti105–F99": 4.03, "Ti105–Cl107": 2.18, "F99–Al17": 1.64}, "other_bonds_since_the_reactants": "Al16–Cl108 and F31–Ti105 formed"}, {"state": "saddle 1", "is": "a saddle", "energy_eV": -0.48, "lengths_Å": {"Cl107–Al17": 3.83, "Ti105–F99": 2.82, "Ti105–Cl107": 2.21, "F99–Al17": 1.65}, "angles_deg": {"Ti105–Cl107–Al17": 82, "F99–Al17–Cl107": 51, "Cl107–Ti105–F99": 74, "Al17–F99–Ti105": 135}, "imaginary_wavenumber_per_cm": 21, "bonded_neighbours_Å": {"Al17": "F99 1.65, F79 1.79, F37 1.80, F102 1.83, F95 1.85", "F99": "Al17 1.65", "Ti105": "Cl109 2.17, Cl106 2.17, Cl108 2.20, Cl107 2.21", "Cl107": "Ti105 2.21"}, "bader_charges_e": {"Al17": 2.64, "F99": -0.88, "Ti105": 2.06, "Cl107": -0.55}, "gap_eV": {"r²SCAN+rVV10": 3.73, "HSE06-D3(BJ)": 4.78}, "dipole_e_Å": 0.53}, {"state": "intermediate 1", "is": "a minimum", "energy_eV": -0.5, "lengths_Å": {"Cl107–Al17": 3.62, "Ti105–F99": 2.35, "Ti105–Cl107": 2.23, "F99–Al17": 1.67}}, {"state": "saddle 2", "is": "a saddle", "energy_eV": -0.45, "lengths_Å": {"Cl107–Al17": 2.87, "Ti105–F99": 2.2, "Ti105–Cl107": 2.28, "F99–Al17": 1.7}, "angles_deg": {"Ti105–Cl107–Al17": 84, "F99–Al17–Cl107": 69, "Cl107–Ti105–F99": 76, "Al17–F99–Ti105": 125}, "imaginary_wavenumber_per_cm": 48, "bonded_neighbours_Å": {"Al17": "F99 1.70, F37 1.79, F79 1.79, F102 1.84, F95 1.86", "F99": "Al17 1.70, Ti105 2.20", "Ti105": "Cl109 2.18, Cl106 2.18, Cl108 2.19, Cl107 2.28, F99 2.20", "Cl107": "Ti105 2.28"}, "bader_charges_e": {"Al17": 2.65, "F99": -0.86, "Ti105": 2.08, "Cl107": -0.6}, "gap_eV": {"r²SCAN+rVV10": 3.53, "HSE06-D3(BJ)": 4.59}, "dipole_e_Å": 0.59}, {"state": "intermediate 2", "is": "a minimum", "energy_eV": -0.53, "lengths_Å": {"Cl107–Al17": 2.38, "Ti105–F99": 2.05, "Ti105–Cl107": 2.38, "F99–Al17": 1.76}}, {"state": "saddle 3", "is": "a saddle", "energy_eV": -0.07, "lengths_Å": {"Cl107–Al17": 2.15, "Ti105–F99": 1.8, "Ti105–Cl107": 2.94, "F99–Al17": 2.44}, "angles_deg": {"Ti105–Cl107–Al17": 89, "F99–Al17–Cl107": 75, "Cl107–Ti105–F99": 68, "Al17–F99–Ti105": 117}, "imaginary_wavenumber_per_cm": 65, "bonded_neighbours_Å": {"Al17": "F79 1.79, F37 1.80, F102 1.85, F95 1.88, Cl107 2.15", "F99": "Ti105 1.80", "Ti105": "F99 1.80, Cl106 2.17, Cl109 2.17, Cl108 2.19, Cl107 2.94", "Cl107": "Al17 2.15, Ti105 2.94"}, "bader_charges_e": {"Al17": 2.62, "F99": -0.68, "Ti105": 2.13, "Cl107": -0.78}, "gap_eV": {"r²SCAN+rVV10": 3.65, "HSE06-D3(BJ)": 4.71}, "dipole_e_Å": 0.8}, {"state": "intermediate 3", "is": "a minimum", "energy_eV": -0.71, "lengths_Å": {"Cl107–Al17": 2.09, "Ti105–F99": 1.73, "Ti105–Cl107": 5.3, "F99–Al17": 4.19}, "other_bonds_since_the_reactants": "Al19–Cl108 formed"}, {"state": "the path's end", "is": "a minimum", "energy_eV": -1.01, "lengths_Å": {"Cl107–Al17": 2.08, "Ti105–F99": 1.78, "Ti105–Cl107": 5.75, "F99–Al17": 3.97}, "bonded_neighbours_Å": {"Al17": "F79 1.79, F37 1.80, F102 1.85, F95 1.87, Cl107 2.08", "F99": "Ti105 1.78", "Ti105": "F99 1.78, F64 2.02, F40 2.47, Cl109 2.16, Cl106 2.23, Cl108 2.42", "Cl107": "Al17 2.08"}, "bader_charges_e": {"Al17": 2.61, "F99": -0.61, "Ti105": 2.23, "Cl107": -0.81}, "gap_eV": {"r²SCAN+rVV10": 3.08, "HSE06-D3(BJ)": 4.21}, "dipole_e_Å": 0.74, "other_bonds_since_the_reactants": "Al19–Cl108, F40–Ti105 and F64–Ti105 formed"}, {"state": "the surface after the step", "is": "a minimum", "lengths_Å": {"Cl107–Al17": 2.08}, "bonded_neighbours_Å": {"Al17": "F79 1.80, F37 1.81, F102 1.84, F95 1.86, Cl107 2.08", "Cl107": "Al17 2.08"}, "bader_charges_e": {"Al17": 2.61, "Cl107": -0.81}, "gap_eV": {"r²SCAN+rVV10": 5.67, "HSE06-D3(BJ)": 6.55}, "band_edges_from_the_vacuum_eV": {"r²SCAN+rVV10": {"highest_filled": -8.45, "lowest_empty": -2.77}, "HSE06-D3(BJ)": {"highest_filled": -9.15, "lowest_empty": -2.6}}, "dipole_e_Å": 0.64}, {"state": "the leaving gas", "is": "a molecule of TiCl₃F", "lengths_Å": {"Ti105–F99": 1.74}, "bonded_neighbours_Å": {"F99": "Ti105 1.74", "Ti105": "F99 1.74, Cl106 2.18, Cl108 2.18, Cl109 2.18"}, "bader_charges_e": {"F99": -0.59, "Ti105": 2.13}, "homo_lumo_gap_eV": {"r²SCAN+rVV10": 4.17, "HSE06-D3(BJ)": 5.21}}]}, "structures": {"about": "Positions in Å of the reacting groups and the atoms that hold them, with the vacuum along +z. The minima and saddles are r²SCAN+rVV10's. The slab is periodic in its plane, so two bonded atoms may be printed a cell apart.", "the path's start": "Al16 12.31 12.89 14.58; Al17 8.92 16.94 15.01; Al19 14.81 16.72 14.11; F31 11.67 12.13 16.03; F37 7.13 16.93 14.75; F40 14.62 18.37 14.68; F64 13.55 20.67 15.52; F79 10.70 17.07 14.83; F95 8.93 18.78 14.83; F99 8.92 16.35 16.54; F102 8.98 15.66 13.69; Ti105 11.26 13.27 17.68; Cl106 11.21 14.94 19.09; Cl107 9.13 13.01 17.28; Cl108 12.65 14.60 16.25; Cl109 12.04 11.69 18.94", "saddle 1": "Al16 12.31 12.84 14.48; Al17 8.90 16.93 14.99; Al19 14.78 16.72 14.12; F31 11.99 12.88 16.09; F37 7.12 16.92 14.74; F40 14.60 18.37 14.67; F64 13.54 20.69 15.50; F79 10.68 17.07 14.81; F95 8.90 18.77 14.83; F99 8.89 16.38 16.55; F102 8.97 15.66 13.68; Ti105 10.07 14.19 17.89; Cl106 8.74 15.10 19.35; Cl107 8.84 13.32 16.27; Cl108 11.73 15.59 17.49; Cl109 10.89 12.52 19.00", "saddle 2": "Al16 12.30 12.87 14.49; Al17 8.90 16.91 15.01; Al19 14.79 16.70 14.12; F31 12.05 13.06 16.09; F37 7.12 16.92 14.78; F40 14.61 18.36 14.67; F64 13.55 20.67 15.52; F79 10.68 17.00 14.83; F95 8.93 18.77 14.80; F99 8.94 16.91 16.71; F102 8.96 15.77 13.57; Ti105 9.36 15.17 17.97; Cl106 8.02 16.14 19.38; Cl107 8.52 14.26 16.05; Cl108 11.42 15.93 17.97; Cl109 9.65 13.25 18.97", "saddle 3": "Al16 12.30 12.87 14.49; Al17 8.93 16.89 15.05; Al19 14.80 16.70 14.12; F31 12.06 13.01 16.10; F37 7.14 16.97 14.82; F40 14.62 18.36 14.67; F64 13.54 20.64 15.53; F79 10.69 17.05 14.83; F95 8.91 18.74 14.78; F99 9.59 18.10 17.06; F102 8.96 15.74 13.60; Ti105 10.57 17.20 18.26; Cl106 11.56 18.87 19.25; Cl107 8.93 15.41 16.61; Cl108 12.26 16.04 17.50; Cl109 9.51 16.23 19.90", "the path's end": "Al16 12.30 12.89 14.48; Al17 8.88 16.93 15.01; Al19 14.75 16.69 14.33; F31 12.04 12.96 16.09; F37 7.11 16.94 14.69; F40 14.59 18.50 14.58; F64 13.58 20.44 15.61; F79 10.64 17.09 14.77; F95 8.88 18.79 14.80; F99 12.35 18.35 16.30; F102 8.95 15.66 13.67; Ti105 13.92 18.93 16.92; Cl106 16.00 19.72 17.14; Cl107 8.86 16.22 16.96; Cl108 14.65 16.64 16.68; Cl109 13.27 19.26 18.95"}, "notes_on_the_results": {"doubts": ["Another proposed path, which might be lower, came to nothing in DFT. The path has a hump, beyond which no minimum was found.", "In the adsorbed complex, from which the barrier counts, the gas is bonded to Al19 and not to the reacting site. It binds there by 0.82 eV in r²SCAN+rVV10, so much of that value may be its release, and not the reaction's own barrier."]}, "run_times": ["search for a molecule's low forms with the learned potential OrbMol-v2, 2 runs (5 atoms): 14 to 16 s each on 8 vCPUs (AMD EPYC).", "search for the step's paths with the learned potential PET-MAD and D3(BJ) (109 atoms): 7,693 s on 16 vCPUs (AMD EPYC).", "r²SCAN+rVV10 relaxation, with the learned potential PET-MAD choosing the steps, 9 runs (104 to 109 atoms): 37 to 274 s each on 16 vCPUs (AMD EPYC, Intel Xeon).", "r²SCAN+rVV10 single point, with a search for lower electronic states, 17 runs (104 to 109 atoms): 44 to 344 s each on 16 vCPUs (AMD EPYC, Intel Xeon).", "r²SCAN+rVV10 relaxation of a molecule in the DFT code, with the learned potential PET-MAD choosing the steps, 3 runs (5 atoms): 20 to 24 s each on 8 vCPUs (AMD EPYC).", "r²SCAN+rVV10 single point of a molecule in the DFT code, with a search for lower electronic states, 5 runs (5 atoms): 30 to 44 s each on 8 vCPUs (AMD EPYC).", "r²SCAN+rVV10 search for saddles and their ends in the DFT code, with the learned potential PET-MAD choosing the steps (109 atoms): 3,408 s on 16 vCPUs (AMD EPYC).", "rev-vdW-DF2 single point of a molecule in the DFT code, with a search for lower electronic states, 4 runs (5 atoms): 15 to 27 s each on 8 vCPUs (AMD EPYC).", "RPBE single point of a molecule in the DFT code, with a search for lower electronic states, 4 runs (5 atoms): 8 to 14 s each on 8 vCPUs (AMD EPYC).", "HSE06-D3(BJ) single point of a molecule in the DFT code, with a search for lower electronic states, 2 runs (5 atoms): 21 to 23 s each on 8 vCPUs (AMD EPYC).", "ωB97M-V single point of a molecule in the DFT code, with a search for lower electronic states, 2 runs (5 atoms): 53 to 58 s each on 8 vCPUs (AMD EPYC).", "rev-vdW-DF2 single point, with a search for lower electronic states, 3 runs (104 atoms): 31 to 259 s each on 16 vCPUs (AMD EPYC, Intel Xeon).", "RPBE single point, with a search for lower electronic states, 3 runs (104 atoms): 21 to 60 s each on 16 vCPUs (AMD EPYC, Intel Xeon).", "HSE06-D3(BJ) single point, with a search for lower electronic states (104 atoms): 155 s on 16 vCPUs (AMD EPYC).", "ωB97M-V single point, with a search for lower electronic states (104 atoms): 1,062 s on 16 vCPUs (Intel Xeon).", "rev-vdW-DF2 single points on 6 structures in the DFT code, with a search for lower electronic states (109 atoms): 532 s on 16 vCPUs (Intel Xeon).", "RPBE single points on 6 structures in the DFT code, with a search for lower electronic states (109 atoms): 146 s on 16 vCPUs (AMD EPYC).", "HSE06-D3(BJ) single points on 6 structures in the DFT code, with a search for lower electronic states (109 atoms): 87 s on one H100.", "ωB97M-V single points on 6 structures in the DFT code, with a search for lower electronic states (109 atoms): 136 s on one H100.", "r²SCAN+rVV10 force constants by finite differences in the DFT code, 7 runs (104 to 109 atoms): 350 to 946 s each on 16 vCPUs (AMD EPYC, Intel Xeon).", "r²SCAN+rVV10 force constants by finite differences in the DFT code, 2 runs (5 atoms): 84 to 97 s each on 8 vCPUs (AMD EPYC).", "search for bound states with the learned potential PET-MAD and D3(BJ) (109 atoms): 294 s on 16 vCPUs (Intel Xeon).", "HSE06-D3(BJ) single point, with a search for lower electronic states, 2 runs (104 atoms): 11 to 12 s each on one H200.", "ωB97M-V single point, with a search for lower electronic states, 2 runs (104 atoms): 23 to 33 s each on one H200.", "search for low forms with the learned potential PET-MAD and D3(BJ) (104 atoms): 915 s on 16 vCPUs (AMD EPYC).", "r²SCAN+rVV10 relaxation of a molecule in the DFT code, with the learned potential OrbMol-v2 choosing the steps, 2 runs (5 atoms): 15 to 17 s each on 16 vCPUs (AMD EPYC).", "HSE06-D3(BJ) single point of a molecule in the DFT code, with a search for lower electronic states (5 atoms): 10 s on one H100.", "ωB97M-V single point of a molecule in the DFT code, with a search for lower electronic states, 2 runs (5 atoms): 13 to 16 s each on one H200.", "HSE06-D3(BJ) single point of a molecule in the DFT code, with a search for lower electronic states (5 atoms): 14 s on one H200."]}